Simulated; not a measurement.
{"formula": "LiAl(NH2)4", "space_group": "P2_1/c", "property": "point defect", "of": {"defect": "Tm on Li's site"}, "method": {"name": "HSE06 supercell at one k-point, with the atoms held where r²SCAN+rVV10 left them after a search in PBEsol, and corrected for its size, with the 4f electrons of Tm held in the core, as many as Tm³⁺ has", "program": "VASP 6.6.1, with our DFT code for the band gap and the permittivities, and pydefect 0.10.1 for the correction", "known_error": "This sort of defect wasn't checked systematically, but donors' levels deeper than 0.1 eV were 0.3 eV from measured ones on average, and anion vacancies' 0.5 eV; any level at which the 4f shell of Tm gains or loses an electron is missing, and so is any charge that needs one."}, "notes": ["Charges from +2 to 0 were calculated, in a supercell of 112 atoms whose images lie 10.1 Å apart. There, at one mean-value k-point, away from Γ, VASP relaxed eleven defect structures with PBEsol, and then, with r²SCAN+rVV10, the best at each charge that the defect held. A relaxation stops, often at its first step in the second functional, once it is predicted to gain under 4 meV more in the first or 8 meV in the second, and that gain is counted. One that runs out of steps may have up to 50 meV left. The size correction (after Kumagai and Oba) uses a static permittivity of 3.7 to 4.4 by axis.", "Only the nearest neighbours are listed, so longer bonds may be left out.", "The remaining notes are on the crystal's structure and ground state.", "The gap in r²SCAN+rVV10 is typically 20 to 30% too narrow, by our tests."], "caution": "Some of these results are doubtful; see the notes after them.", "structure": {"cell": {"a": 7.173, "b": 7.07, "c": 11.601, "beta": 126.99}, "sites": [["Li", "4e", 0.1507, 0.0384, 0.3772], ["Al", "4e", 0.3631, 0.7373, 0.3569], ["N", "4e", 0.2063, 0.5404, 0.2252], ["N", "4e", 0.2578, 0.7409, 0.969], ["N", "4e", 0.2618, 0.5381, 0.75], ["N", "4e", 0.3113, 0.2382, 0.017], ["H", "4e", 0.1023, 0.6953, 0.4274], ["H", "4e", 0.1421, 0.5592, 0.6422], ["H", "4e", 0.2088, 0.5474, 0.1385], ["H", "4e", 0.2368, 0.2498, 0.5686], ["H", "4e", 0.2461, 0.115, 0.9605], ["H", "4e", 0.2525, 0.0942, 0.7633], ["H", "4e", 0.3657, 0.7203, 0.5742], ["H", "4e", 0.3913, 0.038, 0.2605]], "relaxed_in": "r²SCAN+rVV10", "starting_structure": "a calculated one from the Open Quantum Materials Database"}, "values": {"host_band_gap_eV": 5.01, "stable_charges": [2, 1, 0], "further_charges_may_be_stable": true, "transition_levels": [{"charges": "+2/+1", "above_valence_band_eV": 3.46, "below_conduction_band_eV": 1.55}, {"charges": "+1/0", "above_valence_band_eV": 4.92, "below_conduction_band_eV": 0.09}]}, "ground_state": {"method": "r²SCAN+rVV10", "program": "our DFT code", "energy_above_hull_meV_per_atom": 0, "magnetic_order": "none"}, "notes_on_the_results": {"notes": ["VASP then ran HSE06 on three of the defect's structures and on the perfect cell, with the atoms held. Those are the states that were stable in r²SCAN or might become so, and the hybrid hasn't tested any other charge. The valence-band top is the perfect cell's highest level, moved by r²SCAN's step from its k-point to the true top, and the gap of 5.0 eV is HSE06's by our DFT code.", "As the Fermi level rises through the gap, the defect's charge goes from +2 to +1, then 0. (+2/+1) lies 3.46 eV above the valence-band top and 1.55 eV below the conduction-band bottom. (+1/0) lies 4.92 eV above the valence-band top and 0.09 eV below the conduction-band bottom. No negative state was found to be stable in the gap.", "Counting from the valence-band top, the study from r²SCAN+rVV10's energies, in the same gap, has (+2/+1) at 3.32 eV; (+1/0) at 4.72 eV.", "At a charge of +2, it has 5 N at 2.26 to 2.39 Å and 1 H at 2.74 Å, where Li had 4 N at 2.05 to 2.15 Å and 3 H at 2.43 to 2.50 Å (of which 2 H are now 2.89 Å away), and lies 0.5 Å off the site, and 5 H atoms have moved 0.8 to 1.0 Å off their sites. At a charge of +1, with one unpaired electron and 68% of the atoms' spin on one Tm, it has 5 N at 2.32 to 2.43 Å and 3 H at 2.74 to 2.78 Å, where Li had 4 N at 2.05 to 2.15 Å and 5 H at 2.43 to 2.76 Å (of which 3 H are now 2.86 to 3.02 Å away), and lies 0.7 Å off the site, and 5 H atoms have moved 0.7 to 0.9 Å off their sites. At a charge of 0, it has 4 N at 2.24 to 2.40 Å and 1 H at 2.68 Å, where Li had 4 N at 2.05 to 2.15 Å and 4 H at 2.43 to 2.78 Å (of which 3 H are now 2.76 to 2.84 Å away), and lies 0.3 Å off the site.", "The 4f electrons of Tm are held in the core, so any band edge, level or trapping that they would bring is left out. No run was made at a negative charge, since the search stops where PBEsol shows no level of the defect's own for more electrons, so such a state isn't ruled out.", "HSE06 often makes so wide a gap too narrow, by a few tenths of an eV or, in the widest, by over 2 eV, so levels may lie further from one edge or both than is given, and one just inside the true gap may be missed.", "The remaining notes are on the crystal's structure and ground state.", "Learned potentials relaxed some other structures of this formula and put them higher, and DFT didn't calculate them, so one may still be lower."]}, "run_times": {"this_property": ["Our DFT code, r²SCAN single point, 2 runs (56 atoms): 7 s (96 k-points) and 12 s (24 k-points) on 16 vCPUs.", "Our DFT code, r²SCAN single point with band energies, 3 runs (56 atoms): from 5 s (24 k-points, bands at 5 k-points) to 14 s (48 k-points, bands at 4 k-points) on 16 vCPUs, summing to 28 s.", "Our DFT code, HSE06 single point (56 atoms, 12 k-points): 1.9 min on 16 vCPUs (Intel Xeon).", "Our DFT code, r²SCAN DFPT Γ-point phonons, permittivity and Born charges with their ground state (56 atoms, 24 k-points, further k-points of its own for the field's response): 1.9 min on 16 vCPUs (Intel Xeon).", "pydefect, finite-size charge corrections, 14 runs: 2 to 3 s each on 4 vCPUs (AMD EPYC), summing to 31 s.", "Its runs, timed or not, include those on the perfect crystal, and the semilocal search for the defect's structures."]}}